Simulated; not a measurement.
{"conductor": "Ru (hcp)", "space_group": "P6_3/mmc (194)", "shape": "a free-standing wire along [2-1-10]", "atoms_in_the_bare_cut's_repeat": "Ru36", "nominal_diameter_nm_at_r²SCAN's_lattice": 1.51, "series": ["The wires of Ru (hcp) along [2-1-10]"], "about": "The ballistic conductance counts the channels that are open along the current, with the atoms at rest. It's the most that this perfect periodic structure could pass, with ideal contacts, and isn't a resistivity: a real line conducts far less once it's longer than a mean free path, and roughness can scatter its surface's states most.", "method": "Plane-wave PAW DFT in VASP, in r²SCAN, PBEsol and RPBE, at 450 eV, with the datasets Ru_pv, about 11 Å of vacuum and no dipole correction. The structure is r²SCAN's, and in PBEsol and RPBE it's scaled evenly to that method's own bulk volume, without being relaxed again. The self-consistent run, which gives the work function, has a Gaussian smearing of 0.06 eV, and k-points that span 60 Å or more. In its fixed potential we took the bands and their slopes at 72 k-points in r²SCAN, on a mesh that is 3 times as fine near the Fermi level. Our own script then continued each level linearly across its cell of that mesh, found the chemical potential at 300 K, and averaged the number of open channels over the electrons' energies. The bulk's values are calculated likewise, along the same direction. The nominal diameter and cross-section are those of a cylinder that holds the conductor's atoms at the bulk's mean volume for an atom. The excess energy is at 0 K, over as much of the bulk crystal as its atoms make. 1 fΩ m² is 10⁻¹⁵ Ω m², and one quantum is 77.5 µS.", "structure_found_by": "Of the round cuts of about this diameter through the crystal, we took the one that breaks the fewest bonds for its girth, by a count of bonds and not by DFT. It keeps r²SCAN's bulk lattice along its axis, in the shortest repeat. PBEsol relaxed all its atoms, both as cut and from a shaken start with no symmetry. The shaken one ended no lower, to within 10 meV, so r²SCAN then relaxed the other. Longer repeats and other packings weren't searched, so it needn't be the lowest form, and a real wire might reconstruct or break up. r²SCAN's relaxation has 0.1 eV of smearing, and k-points that span 40 Å or more. With those it also tried a start with parallel moments and one with mixed signs. The cell is 0.007 eV lower with moments, so it was relaxed again with them, and the other methods start from those. Each method's final run also started from larger moments, whose state is taken, with no further relaxation, if it's over 3 meV lower. Another magnetic order may be lower still.", "tests": "Our sums gave free electrons' exact conductance within 1% in one, two and three dimensions, but they can miscount at a node or a small gap, usually upwards, unless the mesh there is very fine. Several metals' bulk conductances are within about 1% of those that a second code, our DFT code, gave by another method, and CoSi's and CuAl2's within 3%. A finer mesh moved most tested bulks' by at most about 1%. In six wires, of Cu, Ru, Mo, NiAl, CoSi and NbAs, a cutoff of 600 eV, 5 Å more vacuum or denser k-points in the self-consistent run moved r²SCAN's conductance by at most 1.3%, its excess energy by 0.2% and its work function by 0.09 eV (2%). Two other settings matter more. ", "lab_check": "The conductance hasn't been checked against measurements. The work functions missed our check, on 24 clean faces of ten elements, in films of 1.5 nm or more, against Derry, Kern and Worth's recommended values (as arXiv:1902.07811 quotes them). On average r²SCAN's were 0.28 eV (5.9%) off, PBEsol's 0.20 eV (4.2%) and RPBE's 0.41 eV (8.7%), mostly too low, where our mark was 5%. Their changes between faces were 38 to 43% off, against a mark of 35%, though about 89% had the right sign.", "doubts": ["Some of these results are doubtful; see the notes after them."], "results": {"r²SCAN": {"ballistic_conductance_along": {"[2-1-10]": {"in_quanta_of_2e2_over_h": 30.5, "per_area_of_the_cross_section_per_fOhm_m2": 1.31, "the_bulk's_per_fOhm_m2": 1.46, "over_the_bulk's": 0.9, "quanta_with_the_chemical_potential_shifted_by_eV": {"-0.2": 33.2, "-0.1": 33.4, "+0.1": 30.3, "+0.2": 28.4}, "percent_in_the_up_spin": 50, "conductivity_over_the_bulk's_if_all_states_had_one_lifetime": 0.612}}, "density_of_states_at_the_chemical_potential_per_eV_and_atom_of_the_conductor": 1.1, "the_bulk's_density_of_states": 0.771, "work_function_eV": 4.73, "excess_energy_eV_per_atom": 0.728, "excess_energy_per_nominal_surface_J_m2": 3.26, "moments_in_the_atoms'_spheres_muB": {"least": -0.53, "most": 0.5, "sum": 0.16}}, "PBEsol": {"lengths_scaled_by": 0.9942, "ballistic_conductance_along": {"[2-1-10]": {"in_quanta_of_2e2_over_h": 33.2, "per_area_of_the_cross_section_per_fOhm_m2": 1.45, "the_bulk's_per_fOhm_m2": 1.47, "over_the_bulk's": 0.984, "quanta_with_the_chemical_potential_shifted_by_eV": {"-0.2": 34.0, "-0.1": 35.2, "+0.1": 30.5, "+0.2": 28.0}, "conductivity_over_the_bulk's_if_all_states_had_one_lifetime": 0.65}}, "density_of_states_at_the_chemical_potential_per_eV_and_atom_of_the_conductor": 1.26, "the_bulk's_density_of_states": 0.777, "work_function_eV": 4.85, "excess_energy_eV_per_atom": 0.768, "excess_energy_per_nominal_surface_J_m2": 3.48, "moments_in_the_atoms'_spheres_muB": "none"}, "RPBE": {"lengths_scaled_by": 1.0099, "ballistic_conductance_along": {"[2-1-10]": {"in_quanta_of_2e2_over_h": 32.6, "per_area_of_the_cross_section_per_fOhm_m2": 1.37, "the_bulk's_per_fOhm_m2": 1.43, "over_the_bulk's": 0.958, "quanta_with_the_chemical_potential_shifted_by_eV": {"-0.2": 32.8, "-0.1": 34.9, "+0.1": 30.0, "+0.2": 28.2}, "conductivity_over_the_bulk's_if_all_states_had_one_lifetime": 0.632}}, "density_of_states_at_the_chemical_potential_per_eV_and_atom_of_the_conductor": 1.33, "the_bulk's_density_of_states": 0.845, "work_function_eV": 4.56, "excess_energy_eV_per_atom": 0.631, "excess_energy_per_nominal_surface_J_m2": 2.77, "moments_in_the_atoms'_spheres_muB": "none"}}, "agreement_on_the_conductance_per_area": {"[2-1-10]": {"range_across_methods_as_percent_of_their_mean": 10, "it_is": "within 3% of the bulk's in at least one method"}}, "inside_the_wire": {"about": "In r²SCAN. The shares of the conductance along [2-1-10] weigh each state by its projections on the atoms' spheres, which favour d orbitals.", "a_bond_joins_atoms_of_the_ideal_cut_within_A": 3.17, "percent_of_the_bulk's_bonds_lost": 16, "mean_change_in_a_bond's_length_percent": -1.1, "widest_distance_across_between_nuclei_A": 14.3, "percent_of_atoms_that_lost_a_bond": 50, "percent_of_the_conductance_on_those": 58}, "structure_in_r²SCAN": {"repeat_A": [[2.7086, 0.0, 0.0]], "currents'_directions": {"[2-1-10]": [1.0, 0.0, 0.0]}, "atoms_A": [["Ru", 1.354, 5.967, 11.085], ["Ru", 0.0, 8.307, 11.085], ["Ru", 1.354, 7.538, 13.215], ["Ru", 1.354, 7.538, 8.955], ["Ru", 0.0, 5.208, 13.221], ["Ru", 0.0, 5.208, 8.949], ["Ru", 0.0, 3.632, 11.085], ["Ru", 0.0, 9.881, 13.205], ["Ru", 0.0, 9.88, 8.966], ["Ru", 1.354, 10.664, 11.085], ["Ru", 1.354, 5.995, 15.337], ["Ru", 1.354, 5.995, 6.834], ["Ru", 1.354, 2.844, 13.226], ["Ru", 1.354, 2.844, 8.944], ["Ru", 0.0, 8.357, 15.35], ["Ru", 0.0, 8.357, 6.82], ["Ru", 0.0, 3.652, 15.349], ["Ru", 0.0, 3.652, 6.821], ["Ru", 1.354, 1.315, 11.085], ["Ru", 1.354, 10.621, 15.338], ["Ru", 1.354, 10.62, 6.832], ["Ru", 1.354, 12.128, 13.144], ["Ru", 1.354, 12.128, 9.024], ["Ru", 0.0, 12.937, 11.086], ["Ru", 1.354, 7.573, 17.393], ["Ru", 1.354, 7.573, 4.777], ["Ru", 0.0, 5.215, 17.389], ["Ru", 0.0, 5.215, 4.781], ["Ru", 0.0, 0.591, 13.203], ["Ru", 0.0, 0.592, 8.968], ["Ru", 1.354, 1.401, 15.265], ["Ru", 1.354, 1.401, 6.905], ["Ru", 0.0, 9.789, 17.371], ["Ru", 0.0, 9.789, 4.8], ["Ru", 1.354, 2.996, 17.396], ["Ru", 1.354, 2.995, 4.775]], "their_moments_muB": [-0.01, -0.01, 0.01, 0.0, 0.01, 0.0, 0.0, 0.01, 0.02, -0.01, 0.04, -0.04, 0.05, -0.05, 0.0, -0.01, -0.02, 0.02, 0.0, 0.15, 0.14, 0.1, 0.19, -0.22, 0.01, -0.01, 0.02, 0.0, 0.2, -0.16, -0.14, 0.12, -0.12, 0.02, -0.45, 0.43]}, "notes_on_the_results": {"doubts": ["It has moments in r²SCAN, unlike the bulk in these runs. r²SCAN tends to overestimate a metal's moments, so they may be too large or spurious.", "The methods differ by over half on the largest moment, which is part of their spread.", "Its moments gain only 7 meV, on few k-points, and weren't checked on denser ones, which removed some such gains in other wires."]}, "run_times": ["r²SCAN relaxation of a bulk crystal, in VASP, 2 runs (2 atoms): 24 to 67 s each on 16 vCPUs (AMD EPYC).", "r²SCAN bands of a bulk crystal, in VASP (2 atoms): 178 s on 16 vCPUs (AMD EPYC).", "PBEsol relaxation of a bulk crystal, in VASP, 2 runs (2 atoms): 9 to 29 s each on 16 vCPUs (AMD EPYC).", "PBEsol bands of a bulk crystal, in VASP (2 atoms): 74 s on 16 vCPUs (AMD EPYC).", "RPBE relaxation of a bulk crystal, in VASP, 2 runs (2 atoms): 18 to 44 s each on 16 vCPUs (AMD EPYC, Intel Xeon).", "RPBE bands of a bulk crystal, in VASP (2 atoms): 67 s on 16 vCPUs (AMD EPYC).", "PBEsol relaxation of a wire, in VASP, 2 runs (36 atoms): 1,285 to 2,029 s each on 32 vCPUs (AMD EPYC, Intel Xeon).", "r²SCAN relaxation of a wire, in VASP, 2 runs (36 atoms): 1,513 to 3,729 s each on 32 vCPUs (AMD EPYC, Intel Xeon).", "r²SCAN single point of a wire, in VASP, 3 runs (36 atoms): 2,593 to 4,295 s each on 32 vCPUs (AMD EPYC).", "r²SCAN bands of a wire, in VASP (36 atoms): 11,751 s on 32 vCPUs (AMD EPYC).", "r²SCAN single point of a bulk crystal, in VASP (2 atoms): 160 s on 16 vCPUs (Intel Xeon).", "PBEsol bands of a wire, in VASP (36 atoms): 10,459 s on 32 vCPUs (AMD EPYC).", "PBEsol single point of a wire, in VASP (36 atoms): 1,651 s on 32 vCPUs (Intel Xeon).", "PBEsol single point of a bulk crystal, in VASP (2 atoms): 46 s on 16 vCPUs (Intel Xeon).", "RPBE bands of a wire, in VASP (36 atoms): 6,417 s on 32 vCPUs (AMD EPYC).", "RPBE single point of a wire, in VASP (36 atoms): 1,717 s on 32 vCPUs (AMD EPYC).", "RPBE single point of a bulk crystal, in VASP (2 atoms): 57 s on 16 vCPUs (Intel Xeon)."]}